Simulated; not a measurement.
{"formula": "MoSeS", "space_group": "R3m", "property": "thermal expansion", "method": {"name": "the quasi-harmonic approximation to first order (Grüneisen's relation), by finite displacements in r²SCAN+rVV10", "program": "The DFT code for the forces and stresses, with our own scripts for the phonons and their sums", "known_error": "In our test of r²SCAN+rVV10 on four simple layered crystals, none of them a halide, a metal or a magnet, the mean coefficient was up to 15% from the measured one, and an axis's up to a third."}, "notes": ["The phonons are frozen waves at the 10 distinct wavevectors of a superlattice 15.8 Å across, in supercells of up to 30 atoms, with the crystal pulled and pushed by up to 0.8%. The modes that bend and part the layers lie in a small part of the zone, so our own scripts interpolate the force constants to a dense mesh, leaving out the long-range field of any polar mode.", "The modes and the stiffness are kept as at 0 K, so above 300 K a real crystal's coefficient usually rises further than these do.", "The full quasi-harmonic approximation, which lets the crystal soften as it swells, tends to overshoot in insulators. Here the full approximation takes each frequency as a straight line in the strain. In our test on seven cubic crystals, a fifth to a third of its rise over the first-order value came from that simplification.", "The listed modes are at the volume of 0 K, and their Grüneisen parameters are for pressure from all sides. A single mode's is less sure than a group's, above all at a low frequency.", "Left out are defects, melting and other changes of phase, and any anharmonicity beyond the modes' shift with strain.", "A mean coefficient is over the directions, and at one temperature unless a range is named. The bulk moduli are Reuss's bound. Those at 0 and 300 K are the static lattice's at those temperatures' volumes, so they have only the softening that comes from swelling. The modes are grouped by frequency, and their Grüneisen parameters are weighted by heat capacity. Those, the thermal pressures and any compliances are at the volume of 0 K with zero-point motion, and the mean coefficient is the thermal pressure over three times the modulus there.", "Wavevectors q are in the reciprocal axes of the conventional cell."], "caution": "The crystal's structure or ground state is in some doubt; see the notes after the results.", "values": {"mean_linear_expansion_at_300_K_1e-6_per_K": 7.7, "expansion_by_axis_at_300_K_1e-6_per_K": {"a": 6.4, "b": 6.4, "c": 10.1}, "thermal_pressure_by_axis_at_300_K_MPa_per_K": {"a": 1.8, "b": 1.8, "c": 0.62}, "compliances_at_0_K_per_TPa": {"S11 + S12": 3.98, "S13": -1.24, "S33": 23.5}, "mean_linear_expansion_by_temperature_1e-6_per_K": {"100 K": 4.8, "200 K": 6.9, "300 K": 7.7, "400 K": 8.0, "500 K": 8.1, "700 K": 8.3, "1000 K": 8.4, "1300 K": 8.4}, "mean_linear_expansion_from_300_to_1000_K_1e-6_per_K": 8.2, "fully_quasi_harmonic_expansion_at_300_K_1e-6_per_K": 8.1, "mean_gruneisen_parameter_at_300_K": 0.46, "mean_frequency_by_third_of_the_modes_cm-1": {"lowest": 130, "middle": 251, "highest": 363}, "gruneisen_parameter_by_third_of_the_modes": {"lowest": 0.7, "middle": 0.3, "highest": 0.3}, "part_of_mean_expansion_by_third_of_the_modes_1e-6_per_K": {"lowest": 4.4, "middle": 1.7, "highest": 1.6}, "thermal_pressure_at_300_K_MPa_per_K": 0.87, "zero_point_swelling_percent_of_volume": 0.35, "volume_at_300_K_Å3_per_atom": 19.43, "density_at_300_K_g_per_cm3": 5.9, "static_bulk_modulus_GPa": 39, "bulk_modulus_at_0_K_GPa": 38, "bulk_modulus_at_300_K_GPa": 36, "heat_capacity_at_constant_pressure_at_300_K_J_per_K_mol_atoms": 22.0, "specific_heat_at_300_K_J_per_g_K": 0.318, "calculated_wavevectors": [{"at": "Γ", "modes_as_cm-1_and_gruneisen_parameter": [[209, 0.34], [209, 0.34], [298, 0.39], [352, 0.25], [352, 0.25], [440, 0.19]]}, {"at": "q = (0, 0, 3/2)", "modes_as_cm-1_and_gruneisen_parameter": [[27, 6.9], [27, 6.9], [47, 7.9], [206, 0.19], [206, 0.19], [294, 0.18], [353, 0.27], [353, 0.27], [442, 0.25]]}, {"at": "q = (0, 1/5, 1)", "modes_as_cm-1_and_gruneisen_parameter": [[65, 2.4], [83, 1.0], [126, 0.4], [216, 0.2], [236, 0.38], [282, 0.26], [350, 0.27], [358, 0.3], [414, 0.25]]}, {"at": "q = (1/5, 0, 1/2)", "modes_as_cm-1_and_gruneisen_parameter": [[59, 1.4], [78, 0.3], [128, 0.6], [218, 0.33], [234, 0.25], [284, 0.34], [350, 0.27], [358, 0.3], [414, 0.24]]}, {"at": "q = (0, 2/5, 1/2)", "modes_as_cm-1_and_gruneisen_parameter": [[123, 0.5], [139, 0.8], [186, 0.38], [230, 0.24], [244, 0.29], [280, 0.27], [341, 0.33], [356, 0.38], [381, 0.31]]}, {"at": "q = (2/5, 0, 1)", "modes_as_cm-1_and_gruneisen_parameter": [[122, 0.3], [132, 0.2], [184, 0.2], [231, 0.28], [247, 0.45], [281, 0.33], [341, 0.32], [355, 0.36], [382, 0.34]]}, {"at": "q = (1/5, 1/5, 0)", "modes_as_cm-1_and_gruneisen_parameter": [[116, 0.7], [137, 0.5], [166, 0.5], [235, 0.27], [246, 0.25], [272, 0.27], [348, 0.33], [358, 0.36], [380, 0.29]]}, {"at": "q = (1/5, 1/5, 3/2)", "modes_as_cm-1_and_gruneisen_parameter": [[113, 0.6], [136, 0.4], [163, 0.2], [236, 0.34], [249, 0.39], [274, 0.35], [348, 0.34], [357, 0.31], [381, 0.31]]}, {"at": "q = (2/5, 1/5, 1/2)", "modes_as_cm-1_and_gruneisen_parameter": [[150, 0.3], [153, 0.4], [177, 0.18], [236, 0.41], [257, 0.3], [271, 0.25], [346, 0.36], [354, 0.39], [366, 0.35]]}, {"at": "q = (1/5, 2/5, 1)", "modes_as_cm-1_and_gruneisen_parameter": [[151, 0.2], [152, 0.5], [180, 0.4], [236, 0.4], [257, 0.3], [273, 0.3], [346, 0.35], [354, 0.38], [365, 0.33]]}]}, "structure": {"cell": {"a": 3.241, "c": 19.07}, "sites": [["Mo", "3a", 0, 0, 0], ["Se", "3a", 0, 0, 0.2447], ["S", "3a", 0, 0, 0.4131]], "relaxed_in": "r²SCAN+rVV10", "starting_structure": "a calculated one from the Open Quantum Materials Database"}, "ground_state": {"method": "r²SCAN+rVV10", "program": "dft", "energy_above_hull_meV_per_atom": 7, "magnetic_order": "none"}, "notes_on_the_results": {"notes": ["As a check, a set that samples the zone more coarsely (the 8 distinct wavevectors of a superlattice 13.0 Å across, in supercells of up to 12 atoms) gives a mean coefficient of 7.6 × 10⁻⁶/K and a mean Grüneisen parameter of 0.46, both at 300 K. Along an axis the two sets' coefficients differ by up to 0.2 × 10⁻⁶/K.", "In the coarser set of wavevectors, the Grüneisen parameters of the groups of modes differ by up to 0.01, and their mean frequencies by up to 1%.", "No mode at these wavevectors has a negative Grüneisen parameter.", "In DFT the crystal has no imaginary mode at the wavevectors that were calculated for these numbers, at the volume that it has at rest. It is stable throughout the zone in the learned potentials PET-OMAD and PET-MAD, on structures that the potentials relaxed and DFT didn't.", "A separate calculation of its harmonic spectrum, by frozen waves, found no imaginary mode at its own wavevectors.", "The remaining notes are on the crystal's structure and ground state.", "At its size, the gap in r²SCAN+rVV10 is typically 20 to 40% too narrow, by our tests, and can be under half the real one."]}, "run_times": {"this_property": ["The learned potential PET-OMAD, relaxation, and quasi-harmonic phonons in supercells (3-atom unit cell): 31 s on 4 vCPUs (AMD EPYC).", "The learned potential PET-MAD, relaxation, and quasi-harmonic phonons in supercells (3-atom unit cell): 36 s on 4 vCPUs (AMD EPYC).", "The learned potential PET-OMat, relaxation (3 atoms): 10 s on 4 vCPUs (AMD EPYC).", "r²SCAN+rVV10 single point, 98 runs: from 6 s (3 atoms, 400 k-points) to 22 s (6 atoms, 200 k-points) on 4 vCPUs (AMD EPYC), summing to 24 min.", "r²SCAN+rVV10 single point, 264 runs: from 8 s (12 atoms, 112 k-points, 526 eV cutoff) to 38 s (30 atoms, 40 k-points) on 16 vCPUs, summing to 81 min.", "Together these used 23 vCPU-hours."]}}